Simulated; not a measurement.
{"formula": "NaCoFeF6", "space_group": "P-31c", "property": "electric field gradients and quadrupole couplings", "method": {"name": "r²SCAN+U (U = 2.3 eV on Co and 2.5 eV on Fe)", "program": "dft", "known_error": "In our tests on 74 crystals, none a known magnet or with a U, 83 quadrupole couplings lay typically 10% from the measured ones, but small ones can be far off, and in four salts with nearly degenerate d orbitals Fe's Mössbauer splittings were mostly 1.6 to 3 times too large."}, "notes": ["The gradients are for atoms at rest. Vzz is the tensor's principal value of largest size. A coupling is the size of eQVzz/h, for the isotope's tabulated quadrupole moment Q (Stone, IAEA, INDC(NDS)-0833, 2021).", "The gradients are those of the magnetic state, whose order, uneven filling of the orbitals or slight distortion can give a site a gradient or an asymmetry that the structure's symmetry forbids. Where it makes a site's atoms differ, the largest is given. An NQR line leaves out the hyperfine field of that order, which would split it.", "The remaining notes are on the crystal's structure and ground state.", "In our tests on five chlorides and bromides, the gap in r²SCAN with a U was up to 1.5 eV too narrow. We have tested no fluoride, whose gap may be several eV too narrow.", "r²SCAN+U can choose the wrong magnetic order, or give one to a crystal that really has none."], "caution": "The crystal's structure or ground state is in some doubt; see the notes after the results.", "structure": {"cell": {"a": 5.273, "c": 9.562}, "sites": [["Na", "2b", 0, 0, 0], ["Co", "2c", "1/3", "2/3", 0.25], ["Fe", "2d", "2/3", "1/3", 0.25], ["F", "12i", 0.0144, 0.3647, 0.64]], "relaxed_in": "r²SCAN+U (U = 2.3 eV on Co and 2.5 eV on Fe)", "starting_structure": "a calculated one from the Alexandria database"}, "values": {"sites": {"Na": {"Vzz_1e21_V_per_m2": -0.03, "asymmetry": 0.0, "Vzz_axis": "along c", "isotope": "23Na", "quadrupole_coupling_size_MHz": 0.075, "highest_NQR_line_MHz": 0.037}, "Co": {"Vzz_1e21_V_per_m2": 9.47, "asymmetry": 0.0, "isotope": "59Co", "quadrupole_coupling_size_MHz": 96.1, "highest_NQR_line_MHz": 20.6}, "Fe": {"Vzz_1e21_V_per_m2": 2.19, "asymmetry": 0.0}, "F": {"Vzz_1e21_V_per_m2": -6.3, "asymmetry": 0.64}}}, "ground_state": {"method": "r²SCAN+U", "program": "dft", "energy_above_hull_meV_per_atom": 17, "magnetic_order": "antiferromagnetic", "kind_of_order_is_decided_in_this_method": false}, "notes_on_the_results": {"notes": ["The remaining notes are on the crystal's structure and ground state.", "The magnetic order is undecided, since the lowest states are too close to rank with confidence.", "The electrons with a U may settle in several states, and this is the lowest that a search found in this cell."]}, "run_times": {"this_property": ["r²SCAN+U single point with electric field gradients (18 atoms, 196 k-points, spin-polarised): 22 s on 16 vCPUs (Intel Xeon)."]}}